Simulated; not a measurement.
{"formula": "Mg5Ag4Al4", "space_group": "I4/m", "property": "relaxed structure and formation energy", "method": {"name": "r²SCAN", "program": "dft", "known_error": "On alloys and other crystals with few anions or none in our tests, it missed measured formation enthalpies by 0.05 eV per atom and volumes by 1.5% on average. Its competing phases and elements may have used any of our builds. Put on one zero, their energies agreed within 0.13 meV per atom in nine of ten, but about one magnetic run in fifty ended in another state."}, "notes": ["A learned potential took the relaxation's first steps, and DFT finished it. No distortion of lower symmetry was looked for, except any that an order of spins or orbitals brings, so the crystal may be unstable against one.", "The hull is built from a list of measured and predicted phases of these elements, in the same method. Most of those were relaxed by a learned potential and then loosely by DFT, which in a few left the potential's cell as it was.", "In our tests the cohesive energies of 22 transition metals missed by 0.4 eV per atom on average, and a compound carries its elements' errors in proportion.", "The states at the Fermi level are averaged over about 0.1 eV.", "A label such as Mg1 counts that element's sites, in the structure's order.", "The formation energy is relative to hcp Mg, fcc Ag and fcc Al.", "Our list of phases has no other structure of this formula, so none was compared."], "values": {"formation_energy_eV_per_atom": -0.074, "energy_above_hull_meV_per_atom": 76, "cohesive_energy_eV_per_atom": 2.72, "band_gap_eV": 0.0, "states_at_fermi_level_per_eV_per_atom": 0.32, "unenhanced_sommerfeld_coefficient_mJ_per_K2_per_mol_of_atoms": 0.75, "density_g_per_cm3": 4.49, "volume_Å3_per_atom": 18.8, "magnetic_order": "none", "dimensions_of_bonding": 3, "is_polar": false, "nearest_neighbours_Å": {"Ag–Al": 2.66, "Mg–Ag": 2.73}, "neighbours": {"Mg1": "4 Ag at 2.73 Å and 8 Mg at 3.38 Å [distorted cuboctahedron]", "Mg2": "5 Ag (2 at 2.85, 2 at 2.91 and 1 at 3.00 Å), 4 Al (2 at 3.14, 1 at 3.17 and 1 at 3.26 Å) and 4 Mg at 3.38 Å", "Ag": "3 Al (2 at 2.66 and 1 at 2.69 Å) and 6 Mg at 2.73 to 3.00 Å", "Al": "3 Ag (2 at 2.66 and 1 at 2.69 Å), 5 Al (4 at 2.82 and 1 at 2.85 Å) and 4 Mg (2 at 3.14, 1 at 3.17 and 1 at 3.26 Å) [distorted cuboctahedron]"}, "shortest_distances_of_other_pairs_Å": {"Ag–Ag": 3.86}, "lowest_mixture_of_other_formulas": [{"formula": "Mg3Ag2Al", "space_group": "Fd-3m", "share_of_atoms": 0.462, "formation_energy_eV_per_atom": -0.174, "structure_is_by_analogy": true}, {"formula": "MgAgAl", "space_group": "Cmcm", "share_of_atoms": 0.462, "formation_energy_eV_per_atom": -0.153, "structure_is_from": "our own calculations"}, {"formula": "Al", "share_of_atoms": 0.077}], "energy_above_that_mixture_meV_per_atom": 76}, "structure": {"cell": {"a": 11.119, "c": 3.953}, "sites": [["Mg", "2a", 0, 0, 0], ["Mg", "8h", 0.2934, 0.3654, 0], ["Ag", "8h", 0.0553, 0.2394, 0], ["Al", "8h", 0.1022, 0.5769, 0]], "relaxed_in": "r²SCAN", "before_relaxation": {"source": "a calculated one from the Alexandria database", "space_group": "I4/m", "cell": {"a": 11.212, "c": 3.979}, "sites": [["Mg", "2a", 0, 0, 0], ["Mg", "8h", 0.2937, 0.3673, 0], ["Ag", "8h", 0.0579, 0.2383, 0], ["Al", "8h", 0.1015, 0.5786, 0]]}}, "notes_on_the_results": {"notes": ["No lower state came from starting with parallel spins."]}, "run_times": {"relaxation_and_ground_state": ["The learned potential PET-MAD, first guess at the structure, which DFT may not use (13 atoms): 10 s on 4 vCPUs (AMD EPYC).", "r²SCAN single point, 2 runs (13 atoms): 8 s (160 k-points, light settings) and 13 s (48 k-points, spin-polarised) on 4 vCPUs (AMD EPYC).", "r²SCAN single point, 3 runs (13 atoms): from 6 s to 8 s (both of those: 160 k-points, spin-polarised, light settings) on 16 vCPUs (AMD EPYC), summing to 21 s.", "r²SCAN relaxation, 2 runs (13 atoms, 5 steps): 10 s (160 k-points) and 13 s (375 k-points) on 16 vCPUs (AMD EPYC).", "r²SCAN single point with band energies (13 atoms, 180 k-points, bands at 166 k-points): 11 s on 16 vCPUs (AMD EPYC).", "Together these used 17 vCPU-minutes."]}}